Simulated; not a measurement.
{"formula": "GaAl7N8", "space_group": "Cm", "property": "effective masses", "method": {"name": "r²SCAN without spin–orbit coupling or phonons, as the bare bands' conductivity masses, averaged over each edge's carriers at 300 K", "program": "The DFT code and BoltzTraP2 26.3.1", "known_error": "In our tests against HSE06 with spin–orbit coupling, r²SCAN's mean masses were 8% off for the electrons of 12 semiconductors and 13% off for the holes of nine, which were mostly too light."}, "notes": ["A carrier's mass is the harmonic mean over directions.", "The distance to the next band is the least at one k-point, among the states within 0.1 eV of the edge.", "The calculated cell is nearly 4 copies of a smaller one. That folds the bands, so the next band can be the same one, brought from another wavevector.", "The remaining notes are on the crystal's structure and ground state.", "The gap in r²SCAN is typically 20 to 30% too narrow, by our tests."], "values": {"electron_mass_mₑ": 0.31, "electron_masses_by_direction_mₑ": {"at 3° from c": 0.3, "along b": 0.31, "at 3° from the normal to the bc plane": 0.32}, "electron_density_of_states_mass_mₑ": 0.3, "effective_density_of_conduction_states_at_300_K_per_cm3": 4.2e+18, "distance_to_the_next_conduction_band_eV": 1.01, "hole_mass_mₑ": 1.1, "hole_masses_by_direction_mₑ": {"at 2° from a": 0.45, "along b": 3.4, "at 2° from the normal to the ab plane": 3.5}, "hole_density_of_states_mass_mₑ": 1.8, "effective_density_of_valence_states_at_300_K_per_cm3": 5.9e+19, "distance_to_the_next_valence_band_eV": 0.06}, "structure": {"cell": {"a": 10.018, "b": 6.231, "c": 7.364, "beta": 132.88}, "sites": [["Ga", "2a", 0, 0, 0], ["Al", "2a", 0.0854, 0, 0.6667], ["Al", "2a", 0.5012, 0, 0.0005], ["Al", "2a", 0.5827, 0, 0.666], ["Al", "4b", 0.2511, 0.2502, 0.5007], ["Al", "4b", 0.3348, 0.2494, 0.1681], ["N", "2a", 0.3109, 0, 0.0007], ["N", "2a", 0.3929, 0, 0.6667], ["N", "2a", 0.8053, 0, 1], ["N", "2a", 0.8928, 0, 0.6602], ["N", "4b", 0.0613, 0.2506, 0.5007], ["N", "4b", 0.1471, 0.2547, 0.1709]], "relaxed_in": "r²SCAN", "starting_structure": "an ordered model of a disordered alloy, made by putting other elements into a structure from the Materials Project or the Crystallography Open Database and relaxing it with the learned potential PET-OMat"}, "ground_state": {"method": "r²SCAN", "program": "dft", "energy_above_hull_meV_per_atom": 3, "magnetic_order": "none"}, "run_times": {"this_property": ["r²SCAN single point with band energies, 5 runs (16 atoms, 63 k-points): from 8 s (bands at 257 k-points) to 20 s (bands at 277 k-points) on 16 vCPUs (AMD EPYC), summing to 57 s.", "BoltzTraP2, band interpolation and Boltzmann transport (16 atoms, 4 bands, 610 irreducible k-points): 7 s on 4 vCPUs (Intel Xeon).", "Together these used 16 vCPU-minutes."]}}